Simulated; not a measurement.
{"material": "amorphous Hf₆₁Ta₁₇Zr₁₇Pb₅ oxide", "nominal_atomic_percent": {"Hf": 20.1, "O": 67.05, "Pb": 1.65, "Ta": 5.6, "Zr": 5.6}, "how_its_cells_were_made": "The learned potential PET-MAD-S 1.6 cooled 6 melts of about 100 atoms (starting temperature 4300 to 4500 K) at 95 to 98 K/ps, with its pressure corrected to DFT's, to 45% of their starting temperature, and then to 300 K in a few ps. VASP, in r²SCAN+rVV10 without spin, then relaxed each glass's atoms and volume at 0 K. Springs kept the hot anions from pairing. So fast a quench leaves more disorder than a real glass has, and the composition may really crystallise or unmix.", "cell": "Number 2 of 6. One cell's values scatter about the glass's.", "atoms_in_the_cell": {"Hf": 20, "O": 68, "Pb": 1, "Ta": 6, "Zr": 6}, "structure": {"method": "A learned potential's quench, last relaxed in r²SCAN+rVV10 by our DFT code.", "cubic_cell_side_angstrom": 10.913, "positions_angstrom": {"Hf": [[9.89, 6.48, 0.97], [4.43, 0.82, 6.47], [10.31, 9.08, 8.63], [7.48, 0.33, 7.5], [3.9, 4.33, 7.77], [5.72, 7.41, 7.32], [8.34, 8.66, 5.95], [4.06, 5.76, 4.85], [8.7, 6.3, 8.94], [4.86, 4.82, 2.04], [5.63, 6.76, 10.52], [8.55, 0.4, 0.09], [8.38, 3.31, 2.68], [6.29, 1.12, 2.07], [1.33, 1.58, 6.5], [4.0, 10.34, 3.42], [5.64, 10.38, 9.95], [0.45, 0.9, 2.46], [9.26, 3.16, 7.97], [6.67, 3.27, 10.03]], "O": [[0.08, 0.82, 5.14], [2.3, 5.12, 8.74], [8.67, 5.43, 10.76], [8.97, 5.24, 2.52], [5.66, 1.49, 10.79], [0.61, 5.38, 0.2], [7.85, 4.11, 4.58], [9.79, 2.02, 3.35], [6.69, 10.38, 0.76], [4.88, 5.98, 8.64], [9.5, 7.15, 4.79], [6.65, 7.69, 1.17], [6.24, 3.25, 2.56], [4.22, 9.93, 5.32], [6.96, 7.28, 9.1], [9.29, 10.16, 7.29], [5.96, 10.25, 3.04], [7.26, 8.24, 4.0], [5.21, 4.6, 6.17], [3.63, 3.36, 1.42], [9.15, 8.02, 2.12], [2.0, 8.01, 0.05], [6.08, 4.82, 0.33], [1.9, 2.81, 9.97], [8.03, 1.85, 9.07], [7.45, 1.64, 3.8], [10.29, 5.09, 8.38], [1.45, 8.24, 4.96], [10.24, 10.52, 10.12], [3.32, 8.68, 2.52], [7.62, 10.32, 9.41], [3.6, 0.03, 9.9], [0.22, 3.2, 7.01], [4.22, 3.84, 3.89], [9.85, 7.64, 10.11], [10.37, 2.91, 9.64], [0.44, 9.86, 2.46], [2.67, 5.2, 6.17], [0.69, 0.83, 8.35], [3.3, 2.38, 7.14], [5.49, 0.22, 8.07], [4.74, 8.62, 10.38], [1.79, 0.76, 0.57], [1.32, 8.83, 8.14], [7.22, 6.71, 6.12], [9.53, 9.77, 4.56], [3.97, 6.28, 0.77], [1.37, 2.75, 2.38], [1.99, 2.8, 4.89], [4.59, 1.45, 4.47], [2.29, 0.57, 3.49], [7.53, 10.69, 5.53], [2.52, 10.86, 6.71], [8.56, 10.66, 2.06], [7.7, 4.36, 8.52], [4.75, 3.25, 9.36], [4.23, 1.04, 1.96], [3.95, 8.55, 7.99], [7.8, 2.26, 0.88], [10.24, 1.46, 0.79], [5.83, 5.82, 3.56], [0.7, 6.97, 2.31], [3.11, 5.9, 3.06], [8.83, 1.81, 6.46], [4.33, 7.46, 5.78], [6.19, 1.98, 6.49], [9.37, 7.66, 7.53], [6.75, 9.09, 7.17]], "Pb": [[0.7, 4.68, 5.31]], "Ta": [[0.52, 1.29, 10.16], [2.52, 7.24, 1.71], [9.06, 0.76, 4.83], [7.44, 8.99, 2.27], [0.8, 4.46, 9.55], [2.96, 2.43, 3.27]], "Zr": [[10.82, 8.42, 3.67], [6.03, 3.1, 4.87], [2.83, 9.1, 9.56], [7.84, 6.17, 4.18], [2.73, 8.85, 6.33], [3.6, 1.93, 10.87]]}}, "density": {"method": "The volume that VASP's r²SCAN+rVV10 gave after the learned potential's quench.", "known_error": "It was 4% from the measured density (root mean square) in 45 oxide glasses and dense films.", "g_per_cm3": 8.3}, "thermal_conductivity": {"method": "Calculated by the harmonic theory of Allen and Feldman, in r²SCAN+rVV10 without spin, by our plane-wave PAW DFT code. That relaxed the cell's atoms again at its volume, to 0.003 eV/Å, and found its force constants by perturbation theory, at 500 eV and Γ. They were interpolated to 4×4×4 wavevectors, with the long-ranged forces of the Born charges. A mode's diffusivity sums its couplings to the others by the heat flux, and we gave that sum's delta function a Gaussian's standard deviation of 1.1 meV, which is four spacings of the lower half of the modes. The modes have Bose–Einstein statistics, and the structure is frozen at every temperature. Anharmonicity, the long free paths of sound waves, any electrons' heat and a film's interfaces are left out.", "known_error": "It usually reads low, and it failed its check on films. For about 55 bulk oxide glasses at room temperature, it gave a median 0.8 of the measured value, and 0.65 to 1.1 for eight in ten. About a quarter of those were measured as diffusivities, which we multiplied by our own heat capacities. For 19 oxide and nitride films the median was 0.8 too, but that range was 0.5 to 1.6, and it predicted the changes between one laboratory's films no better than assuming none. In–Zn and In–Ga–Zn oxides read 0.45 to 0.75, and no oxide of Hf or Zr could be checked. Other temperatures are nearly unchecked, and the cold values can be much lower still, as Si₃N₄'s was at 100 K.", "cautions": ["Some of these results are doubtful; see the notes after them."], "at_300_k_w_per_m_k": 0.79, "along_x_y_and_z_at_300_k_w_per_m_k": [0.754, 0.719, 0.897], "by_temperature_w_per_m_k": {"100 K": 0.397, "150 K": 0.54, "200 K": 0.65, "250 K": 0.731, "300 K": 0.79, "400 K": 0.864, "500 K": 0.906, "600 K": 0.931}, "notes_on_the_results": {"cautions": ["In this cell, some interpolated modes away from Γ are imaginary, and are left out.", "In this cell, halving or doubling the Gaussian changes the value at 100 K by 15%."]}}, "dielectric_response": {"method": "Perturbation theory in r²SCAN+rVV10 by our DFT code, on a shifted 2×2×2 mesh, with the ions' part from the harmonic modes at Γ. One soft mode can dominate that part in a cell.", "known_error": "These weren't themselves checked against measurements. In 356 oxide cells both constants were a median 2% above those of a method in VASP, whose static constant erred by about 25% against measured oxides. That one was 1.6 to 1.8 times too high for five of nine films with much La or Zr, and only 0.4 to 0.6 of the four highest measured constants, those of Nb₂O₅, SrTa₂O₆, LaLuO₃ and a bismuth borate.", "electronic_dielectric_constant": 4.4, "static_dielectric_constant": 18.9, "mean_born_charges_e": {"Hf": 5.03, "O": -2.49, "Pb": 2.81, "Ta": 5.72, "Zr": 5.28}}, "run_times": ["r²SCAN+rVV10 relaxation, perturbation theory with a field and Allen–Feldman sums in our DFT code (101 atoms): 750 s on 16 vCPUs (AMD EPYC)."]}